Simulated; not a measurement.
{"film": "NiSi", "face": "NiSi(111)", "precursor": "Ni(CH2CHCH2)Cp", "co_reactants": ["SiH4", "H2"], "abbreviations": {"CpH": "cyclopentadiene, C5H6", "Cp": "cyclopentadienyl, C5H5"}, "about": "A calculated cycle of thermal atomic layer deposition (ALD), in growth on one face of the film itself, so it says nothing of nucleation on another material. Its values are calculated, and use a measurement only where they say so. The precursor and the process may never have been tried, and volatility wasn't calculated. * marks an adsorbed species, (g) a gas and (s) a solid. Formulas show which atoms are joined, and no multiple bonds.", "caveat": "In rev-vdW-DF2's tests of this slab with Cl, CO and an adatom, a finer k-mesh than the energies' moved an energy of adsorption by up to 0.01 eV (0.8%), a wider cell (where the site was the same) by 0.009 eV (0.7%), and more held layers by 0.03 eV (2.3%), where the percentages are of those energies' mean size.", "series": ["Thermal ALD on NiSi(111) with SiH4 and then H2, in which the metal's precursor changes", "Thermal ALD on NiSi(111) from Ni(CH2CHCH2)Cp, in which the co-reactant changes", "Thermal ALD from Ni(CH2CHCH2)Cp and SiH4 and then H2, in which the film or its face changes"], "conditions": "Ni(CH2CHCH2)Cp at 10 Pa for 2 s, then SiH4 at 100 Pa for 10 s, then H2 at 100 Pa for 10 s, each followed by 5 s in vacuum.", "method": {"slab": "The slab was cut from the crystal at rev-vdW-DF2's lattice (a = 5.156, b = 3.364, c = 5.600 Å), and is 8.2 Å thick, with its lowest 57% of atoms held and Ni and Si outermost. In rev-vdW-DF2 it had the lowest surface energy, by only 1 to 3%, of 39 endings of 9 low-index faces that aren't polar, each in its smallest cell, at chemical potentials midway between those of the film's equilibria with its two neighbouring solids.", "dft": "Plane-wave PAW DFT in our DFT code. Each adsorbed fragment and each step was calculated alone on a slab about 11 to 14 Å wide. Learned potentials proposed poses and paths, and rev-vdW-DF2 gave the structures and the adsorbates' harmonic vibrations. r²SCAN+rVV10, optB88-vdW and RPBE are single points on those. optB88-vdW is close kin to rev-vdW-DF2, so their agreement shows little. RPBE has no dispersion, and can leave a molecule unbound on those structures, which acts as a false barrier to its landing, so its kinetics means little for bulky precursors.", "network": "The steps were listed by rule: the loss of each ligand, the scissions of small fragments, chosen transfers of H and of ligands, and the ways to volatile products. A step outside that list may be faster. A metal complex or silane that any of our cycles doses is taken only in the pose in which it lands, even where a step makes it on the face. Some have a form that is lower by 0.2 to about 2 eV, so such a step can be far too slow. A larger ligand breaks down only by the one or two routes that a rough search with the learned potential PET-MAD found easiest, and takes H in one order. That choice matters: for one Ru precursor, adding other cycles' carbon fragments cut the growth 7 to 600 times, and the precursor's own deposition thousands of times.", "rates": "Harmonic transition-state theory, on the adsorbates' own modes less a saddle's lowest, with those under 50 cm⁻¹ raised to that, and ideal gases with their full entropy. There's no tunnelling, and equivalent paths count once. Diffusion and a molecule's landing in its adsorbed state are assumed to have no barrier. An atom joins or leaves a solid, with no barrier, as a bare adatom. On a flat face a lone one usually lies well above the solid, so the last ligand may leave more easily at a real step or island. A metal atom can also do so with one of the face's O, as at a kink, and in a further run with one halogen. Either can give etching, which may or may not be real. Where DFT's layers of a compound film's own elements, or of Al or Zn, gather into islands, atoms also pass straight between those and the solids, which can speed etching as well as growth, though a step's values are a lone adatom's. Other atoms first have to leave theirs.", "simulation": "Our own mean-field rate equations, with 15 sites a nm² and nothing fitted to measurements, ran from the clean face for up to 100 cycles. Residues can go on building up for thousands, so even a growth that isn't marked as still changing may later fall, or stop. By-products never return, one with a metal, Si or B but no C or H leaves no faster than its vapour pressure in that functional allows (where it isn't also a reactant, and the calculated solids and 100 Pa of O2 can make it up; RPBE's is often many powers of ten above the others', and can give false etching), and the face keeps its structure. In a cycle, residues stay on top and block the face, and a solid that their chemical potentials favour is only noted. The precursor was also run by itself, on the steps that all its cycles on this face share, and once more with its metal's carbides, nitrides, oxides and phosphides free to grow and one atomic layer of the film within reach. Any carbon of its own can also become graphite, with no barrier, in a third such run, and in no other. In those three its own O, and its N except on a nitride, are crowded as its other fragments are. No other solid has a surface of its own, so the model can miss the growth of an oxide that ends a real window. The cycles ended sooner only where they repeated exactly, or were very slow to integrate. Any others are marked as still changing if their deposit varied by over 5% plus 0.005 atoms a nm² in the last 30, unless they swing. A swing's mean can depend on the time steps. The metal and each calculated compound of the film's two elements can grow, with no barrier to nucleation or to mixing, though a bare metal atom reaches a compound only through its pure solid, and one atomic layer of the earlier film can react in each cycle, or in the whole of a reactant's run by itself. Many windows rest on that depth. Si or B that nothing takes up stays adsorbed, so its dose limits itself by assumption. Bare foreign adatoms that are under 1e-20 a site name no solid, unless the face also holds islands of them, or bare carbon chains.", "crowding": "A fragment's binding weakens as in DFT's layers of it, or of one with the same two or more atoms other than H, and steeply beyond the densest, which a small cell can make too sharp for a large ligand. Any other, and NH3, is raised by the layer's spreading pressure times its van der Waals footprint, and if it's volatile by at most its binding. Any attraction in DFT's layers is left out, unless single atoms gather into islands. A gas with a calculated vapour pressure counts as volatile above 1e-4 Pa, a sharp switch that can itself start or stop the growth. Only this cycle's own layers lend their curves, so another cycle on this face may crowd the same fragment differently. A molecule that may lie on top of the layer takes almost no room, so one that evaporates slowly can pile up past a layer. A metal complex's saddle is raised as its reactants are, and any other by the mean of its two sides. There are no hydrogen bonds between unlike species, so NH3 and H2O are hindered too much. In 5678 of our rev-vdW-DF2 calculations of a fragment or a saddle in a layer of another, made after this rule was chosen, the mean rise was 0.52 eV, and 0.80 eV by this rule, whose mean error was 0.50 eV (77% of the rises' mean size). 40% of those layers were of O, CO, Cl or F, and 75% on pure metals. A full layer can jam, since a step's products need their whole size in it, which can give a false lack of growth. Growth can be very sensitive to those sizes: making one residue 7% smaller cut one cycle's a hundredfold, and giving fragments that differ only in H their own sizes, in place of one, moved some onsets by over 200 K, in several functionals alike. The model also assumes that H crowds only H, that bare metal atoms crowd only each other, that a co-reactant's own O, N, halogen, Si, B, Al or Zn species crowd only each other (but for O beside a halide or oxide precursor), and that all the rest crowd each other. In DFT's layers those groups do crowd each other. The assumption stands in for a real layer's defects and for reactions on top of it, so the groups' amounts can add up to more than a real face holds. One further run has a single group. Where a layer was calculated in two cells, and its lone fragment binds more strongly in the wider one than in the narrower, that gain is left out, as is any smaller repulsion."}, "checks_against_measurements": ["This model missed our pass mark against published processes (70% of each outcome right, and temperatures within 50 K, better than guessing their median and 75% in order). So did an earlier version, whose cases guided its changes. It ran at its own doses, on flat faces, and is fitted to no case, but wasn't built blind to any. Growth counted, self-limited or not, at any temperature that the paper tried, unless one foreign solid stayed favoured. The figures are rev-vdW-DF2's. Its new cases are too few for a pass. Of 6 processes that grew the metal, it grew it in 3, but all of those are just old cases with one more dose. In 6 that grew an oxide or a nitride, it grew no metal, but nothing else either. For 7 precursors, its temperatures of decomposition were a mean 219 K from the published ones (42% of the absolute temperature; +162 K with its sign), or 120 K (23%; +40 K) if their carbon can become graphite, against 85 K for guessing their median. Many of the published ones are only upper bounds, and one is disputed. On the old cases, which are no test of the changes, it grew the metal in 19 of the 24 that did (RPBE in 4, and rev-vdW-DF2 in 2 if every adsorbate crowds every other), and wrongly in 3 of the 11 that didn't. It was off by 78 K (16%; +58 K) in 18 lowest reported temperatures of growth, against 47 K for guessing, and by 267 K (50%; +255 K) in 8 of decomposition, or 126 K (24%; +37 K) with graphite, against 86 K. Temperatures outside 50 to 650 °C count as those ends, and without graphite 9 of the 15 precursors didn't decompose below 650 °C. Most of the processes that grew the metal burn the ligands of Ru, Rh or Ir, and none confirms the model's growth from a chloride, or of a silicide or an aluminide.", "Against the tabulated enthalpies of 26 whole reactions of 12 precursors (halides, carbonyls and RuO₄), for each molecule of precursor, the mean absolute error was 1.57 eV (47% of the mean size) in rev-vdW-DF2, 1.59 (47%) in r²SCAN+rVV10, 1.94 (57%) in optB88-vdW and 1.76 (52%) in RPBE. Every one was too far uphill in every method, so the methods' spread doesn't show this error. VASP repeated three of them in all but RPBE, and was a further 0.05 to 0.36 eV uphill (2% to 13% of the error). In rev-vdW-DF2, 93 differences between them of over 0.3 eV (5.1 on average) were 15% off, and 95% had the right sign. So rev-vdW-DF2 missed our pass mark (0.5 eV and 15%). For 3 that burn two precursors' ligands, the mean absolute error was 5.53 eV (8.9% of the mean size) in rev-vdW-DF2, 4.46 (7.1%) in r²SCAN+rVV10, 5.67 (9.1%) in optB88-vdW and 4.88 (7.8%) in RPBE. So rev-vdW-DF2 missed our pass mark (the same).", "Against 15 barriers of small molecules on Ru, Rh, Ir and NiAl, derived from measurements (three are those of functionals that match molecular beams, one of them RPBE), the mean absolute error was 0.41 eV (46% of the mean size) in rev-vdW-DF2, 0.50 (55%) in r²SCAN+rVV10, 0.35 (39%) in optB88-vdW and 0.16 (18%) in RPBE. On average rev-vdW-DF2 put the 7 from the gas 0.56 eV (77%) too low, the 5 splittings on the surface 0.29 eV (31%) too low and the 3 recombinations 0.28 eV (22%) too high. In rev-vdW-DF2, 29 differences between them of over 0.2 eV (0.87 on average) were 58% off, and 86% had the right sign. So rev-vdW-DF2 missed our pass mark (0.2 eV and 25%, with differences under 50% off and 85% right in sign). RPBE met it. Trends between faces are barely tested. No measured case had a halogen, a precursor or a large ligand, or was on Mo or a silicide.", "Against 9 binding energies of H, O and small molecules on Ru, Rh and Ir, derived from measurements, the mean absolute error was 0.33 eV (29% of the mean size) in rev-vdW-DF2, 0.49 (43%) in r²SCAN+rVV10, 0.33 (29%) in optB88-vdW and 0.29 (25%) in RPBE. In rev-vdW-DF2, all of them were too strong. RPBE's error is mostly that of NH₃ and two alkanes, which it binds too weakly or not at all. In rev-vdW-DF2, 7 differences between them of over 0.2 eV (0.61 on average) were 25% off, and 100% had the right sign. So rev-vdW-DF2 missed our pass mark (0.2 eV and 25%, with differences under 50% off and 85% right in sign). Trends between faces are barely tested. No measured case had a halogen, a precursor or a large ligand, or was on Mo or a compound."], "this_network": {"fragments": 55, "steps": {"with a saddle": 77, "with no saddle on their lowest proposed path": 1, "with an estimated top": 2}, "layers": 13}, "how_steps_are_given": "Each functional's list is the reaction energy and the barrier (electronic, in eV), and log10 of the rate constant per second at 200, 300 and 400 °C. All are for the bare face, and count from reactants that lie apart, so crowding changes them. A rate is the constant times each reactant's coverage, and a landing's is for one site at its dose's pressure. The bonds and the prefactor are rev-vdW-DF2's, and the prefactor goes with the electronic barrier at 300 °C. The lists of fastest steps rank only scissions, chosen transfers and desorption, and not additions or most other reverse steps, which may be faster.", "cycle": {"simulation": "rev-vdW-DF2's at 250 °C", "outcome": "self-limited growth, off the film's composition, with solid C favoured", "its last cycle's balance for each Ni atom, to two figures, without traces but with side reactions, which an endless supply of gas can make huge": "Ni(CH2CHCH2)Cp(g) + 1.9 SiH4(g) → 0.95 NiSi2(s) + 0.054 NiSi(s) + 1.6 CpH(g) + 4 H2(g)", "route": "One closed route along that cycle's net flows, for one unit of NiSi2. Others run beside it, so its net reaction needn't be the balance. This route uses up NiSi2 in the dose of Ni(CH2CHCH2)Cp, unlike the simulated dose as a whole, which gains it. On balance this route takes up no H2. It builds more of a large ligand than it takes up, by running that ligand's breakdown backwards. That is unlikely to be real, as the listed steps can make few other large molecules.", "net": {"reaction": "Ni(CH2CHCH2)Cp(g) + 2 SiH4(g) → NiSi2(s) + 8/5 CpH(g) + 21/5 H2(g)", "electronic energy, and free energy at 200, 300 and 400 °C with each gas at 1 bar, in eV": {"rev-vdW-DF2": [-1.65, -3.26, -3.56, -3.87], "r²SCAN+rVV10": [-1.52, -3.14, -3.44, -3.74], "optB88-vdW": [-1.36, -2.98, -3.27, -3.58], "RPBE": [-1.19, -2.81, -3.1, -3.41]}, "agreement": "The functionals agree on the sign at 300 °C, where they differ by up to 0.46 eV, or 14% of its mean size.", "by_other_methods": {"about": "Enthalpy at 298 K, partly from measurement. The gases and the solid's free atoms are in each method, in Gaussians, with rev-vdW-DF2's vibrations. The atoms condense by their elements' measured enthalpies of sublimation (CRC Handbook, 2000), and a compound forms from its elements in rev-vdW-DF2. It has no spin–orbit coupling, whose lowering of a heavy atom would put deposition further downhill. No rate or simulation uses it. Against the tabulated enthalpies of 12 reductions of gaseous halides and oxides by H₂, the mean absolute error was 0.46 eV (20% of the mean size) in ωB97M-V, 0.55 (23%) in ωB97M(2) and 0.35 (15%) in CCSD(T). So ωB97M-V missed our pass mark (0.5 eV and 15%). On the 26 reactions by which the slabs' methods were checked, the mean absolute error was 0.72 eV (21% of the mean size) in ωB97M-V, 0.85 (25%) in ωB97M(2) and 0.32 (9.4%) in CCSD(T). On the 3 that burn ligands, the mean absolute error was 1.68 eV (2.7% of the mean size) in ωB97M-V, 1.68 (2.7%) in ωB97M(2) and 0.32 (2.1%) in CCSD(T) (on the 1 that gave a value). No scored case had Rh or Ir. The double hybrid ωB97M(2) can break down on Ni and Co complexes: it gives 4.0 eV for Ni(CO)4 → Ni + 4 CO, over twice CCSD(T)'s 1.9. No scored case had Co.", "enthalpy_at_25_°C_eV": {"CCSD(T)": -1.46, "ωB97M-V": -2.25, "ωB97M(2)": -0.32}}}, "doses": [{"dose": "Ni(CH2CHCH2)Cp", "sum": "7/5 NiSi2(s) + Ni(CH2CHCH2)Cp(g) + 8/5 Si* → 12/5 NiSi(s) + cyclo[CH(Si)CHCHCHCH]* + SiCH2CHCH2*", "steps": [{"step": "Ni(CH2CHCH2)Cp(g) → Ni(CH2CHCH2)(Cp)*", "rev-vdW-DF2": [-1.93, 0.0, 3.8, 3.8, 3.7], "r²SCAN+rVV10": [-2.15, 0.0, 3.8, 3.8, 3.7], "optB88-vdW": [-2.04, 0.0, 3.8, 3.8, 3.7], "RPBE": [-0.57, 0.0, 3.7, 2.8, 2.3]}, {"step": "Ni(CH2CHCH2)(Cp)* → Ni(CH2CHCH2)* + (Cp)*", "note": "Its top is the highest of several saddles.", "rev-vdW-DF2": [-2.33, 0.38, 9.3, 10.0, 10.4], "r²SCAN+rVV10": [-2.57, 0.4, 9.1, 9.8, 10.3], "optB88-vdW": [-2.19, 0.41, 9.0, 9.7, 10.2], "RPBE": [-1.96, 0.43, 8.7, 9.5, 10.1], "bonds_at_the_saddle": "Ni–C 2.12 Å", "log10_prefactor": 13.3}, {"step": "Ni(CH2CHCH2)* → Ni* + CH2CHCH2*", "rev-vdW-DF2": [-0.61, 0.9, 2.8, 4.4, 5.6], "r²SCAN+rVV10": [-0.73, 0.92, 2.5, 4.3, 5.5], "optB88-vdW": [-0.56, 0.96, 2.1, 3.9, 5.2], "RPBE": [-0.5, 1.05, 1.2, 3.1, 4.5], "bonds_at_the_saddle": "Ni–C 3.09 Å", "log10_prefactor": 12.3}, {"step": "Ni* → Ni(s)", "reaction_energy_eV": {"rev-vdW-DF2": 0.51, "r²SCAN+rVV10": 0.51, "optB88-vdW": 0.49, "RPBE": 0.59}}, {"step": "(Cp)* + Si* → cyclo[CH(Si)CHCHCHCH]*", "rev-vdW-DF2": [0.59, 0.95, 3.8, 5.6, 6.9], "r²SCAN+rVV10": [0.7, 1.14, 1.8, 4.0, 5.5], "optB88-vdW": [0.51, 0.9, 4.4, 6.1, 7.3], "RPBE": [0.54, 0.79, 5.6, 7.1, 8.1], "bonds_at_the_saddle": "Si–C 2.34 Å", "log10_prefactor": 14.0}, {"step": "CH2CHCH2* + Si* → SiCH2CHCH2*", "rev-vdW-DF2": [0.86, 1.09, 2.2, 4.3, 5.7], "r²SCAN+rVV10": [0.93, 1.26, 0.5, 2.9, 4.5], "optB88-vdW": [0.88, 2.5, 4.5, 5.9], "RPBE": [0.83, 0.91, 4.0, 5.6, 6.8], "bonds_at_the_saddle": "C–Si 2.30 Å", "log10_prefactor": 13.9}, {"step": "1/2 Ni(s) + Si* → 1/2 NiSi2(s)", "times": "2", "reaction_energy_eV": {"rev-vdW-DF2": -0.02, "r²SCAN+rVV10": 0.07, "optB88-vdW": -0.04, "RPBE": 0.0}}, {"step": "NiSi2(s) → NiSi(s) + Si*", "times": "12/5", "reaction_energy_eV": {"rev-vdW-DF2": -0.47, "r²SCAN+rVV10": -0.5, "optB88-vdW": -0.44, "RPBE": -0.46}}]}, {"dose": "SiH4", "sum": "12/5 NiSi(s) + SiCH2CHCH2* + 2 SiH4(g) → 12/5 NiSi2(s) + 3/5 cyclo[CH(Si)CHCHCHCH]* + 5 H2(g)", "steps": [{"step": "SiCH2CHCH2* → CH2CHCH2* + Si*", "rev-vdW-DF2": [-0.86, 0.23, 11.6, 12.0, 12.3], "r²SCAN+rVV10": [-0.93, 0.33, 10.5, 11.1, 11.6], "optB88-vdW": [-0.88, 0.19, 12.0, 12.4, 12.7], "RPBE": [-0.83, 0.07, 13.0, 13.1, 13.1], "bonds_at_the_saddle": "C–Si 2.30 Å", "log10_prefactor": 14.0}, {"step": "CH2CHCH2* → CH2CHCH* + H*", "rev-vdW-DF2": [0.37, 1.31, 1.2, 3.3, 4.8], "r²SCAN+rVV10": [0.28, 1.34, 0.8, 3.0, 4.6], "optB88-vdW": [0.37, 1.38, 0.4, 2.6, 4.2], "RPBE": [0.34, 1.39, 0.3, 2.6, 4.2], "bonds_at_the_saddle": "C–H 1.76 Å", "log10_prefactor": 14.8}, {"step": "CH2CHCH* → CHCHCH* + H*", "rev-vdW-DF2": [-0.31, 0.84, 5.8, 7.1, 8.0], "r²SCAN+rVV10": [-0.37, 0.89, 5.2, 6.6, 7.6], "optB88-vdW": [-0.37, 0.87, 5.4, 6.8, 7.7], "RPBE": [-0.31, 0.9, 5.1, 6.5, 7.5], "bonds_at_the_saddle": "C–H 1.58 Å", "log10_prefactor": 14.4}, {"step": "CHCHCH* → C2H2* + CH*", "times": "2/5", "rev-vdW-DF2": [0.18, 1.6, -3.5, -0.6, 1.4], "r²SCAN+rVV10": [0.06, 1.6, -3.4, -0.6, 1.4], "optB88-vdW": [0.27, 1.67, -4.2, -1.2, 0.9], "RPBE": [0.25, 1.78, -5.3, -2.2, 0.1], "bonds_at_the_saddle": "C–C 2.24 Å", "log10_prefactor": 13.5}, {"step": "SiH4(g) → SiH4*", "times": "2", "rev-vdW-DF2": [-0.27, 0.0, 5.2, 5.1, 5.1], "r²SCAN+rVV10": [-0.28, 0.0, 5.2, 5.1, 5.1], "optB88-vdW": [-0.31, 0.0, 5.2, 5.1, 5.1], "RPBE": [0.13, 0.13, 2.6, 3.0, 3.4]}, {"step": "SiH4* → SiH3* + H*", "times": "2", "rev-vdW-DF2": [-1.21, 0.2, 9.3, 9.7, 9.9], "r²SCAN+rVV10": [-1.43, 0.15, 9.8, 10.1, 10.3], "optB88-vdW": [-1.19, 0.25, 8.8, 9.2, 9.5], "RPBE": [-1.19, 0.25, 8.8, 9.2, 9.5], "bonds_at_the_saddle": "Si–H 1.55 Å", "log10_prefactor": 11.4}, {"step": "SiH3* → SiH2* + H*", "times": "2", "rev-vdW-DF2": [-0.44, 0.41, 8.4, 9.1, 9.5], "r²SCAN+rVV10": [-0.56, 0.31, 9.4, 9.9, 10.3], "optB88-vdW": [-0.39, 0.54, 7.0, 7.9, 8.6], "RPBE": [-0.4, 0.5, 7.4, 8.2, 8.8], "bonds_at_the_saddle": "Si–H 2.18 Å", "log10_prefactor": 12.6}, {"step": "SiH2* → SiH* + H*", "times": "2", "rev-vdW-DF2": [-0.92, 0.3, 9.6, 10.0, 10.4], "r²SCAN+rVV10": [-1.16, 0.25, 10.1, 10.5, 10.8], "optB88-vdW": [-0.81, 0.41, 8.3, 9.0, 9.5], "RPBE": [-0.87, 0.34, 9.1, 9.6, 10.0], "bonds_at_the_saddle": "Si–H 1.81 Å", "log10_prefactor": 12.7}, {"step": "SiH* → Si* + H*", "times": "2", "rev-vdW-DF2": [-0.28, 0.56, 7.5, 8.5, 9.2], "r²SCAN+rVV10": [-0.32, 0.56, 7.5, 8.5, 9.2], "optB88-vdW": [-0.27, 0.62, 6.9, 8.0, 8.8], "RPBE": [-0.26, 0.6, 7.1, 8.2, 8.9], "bonds_at_the_saddle": "Si–H 2.02 Å", "log10_prefactor": 13.5}, {"step": "NiSi(s) + Si* → NiSi2(s)", "times": "12/5", "reaction_energy_eV": {"rev-vdW-DF2": 0.47, "r²SCAN+rVV10": 0.5, "optB88-vdW": 0.44, "RPBE": 0.46}}, {"step": "2 CH* → C2H2*", "times": "1/5", "rev-vdW-DF2": [-0.19, 1.48, -3.1, -0.3, 1.6], "r²SCAN+rVV10": [-0.15, 1.59, -4.2, -1.2, 0.9], "optB88-vdW": [-0.2, 1.5, -3.3, -0.5, 1.5], "RPBE": [-0.3, 1.45, -2.7, 0.0, 1.9], "bonds_at_the_saddle": "C–C 2.11 Å", "log10_prefactor": 12.7}, {"step": "CHCHCH* + C2H2* → CHCHCHCHCH*", "times": "3/5", "rev-vdW-DF2": [0.59, 1.48, -2.8, -0.1, 1.8], "r²SCAN+rVV10": [0.75, 1.67, -4.8, -1.7, 0.4], "optB88-vdW": [0.62, 1.49, -2.9, -0.2, 1.8], "RPBE": [0.76, 1.67, -4.8, -1.7, 0.4], "bonds_at_the_saddle": "C–C 2.11 Å", "log10_prefactor": 12.9}, {"step": "CHCHCHCHCH* → (Cp)*", "times": "3/5", "rev-vdW-DF2": [-0.45, 1.17, 0.9, 3.0, 4.5], "r²SCAN+rVV10": [-0.36, 1.28, -0.3, 2.0, 3.7], "optB88-vdW": [-0.39, 1.25, 0.0, 2.3, 3.9], "RPBE": [-0.47, 1.2, 0.5, 2.7, 4.3], "bonds_at_the_saddle": "C–C 2.28 Å", "log10_prefactor": 13.3}, {"step": "(Cp)* + Si* → cyclo[CH(Si)CHCHCHCH]*", "times": "3/5", "values": "as above"}, {"step": "2 H* → H2*", "times": "5", "rev-vdW-DF2": [1.15, 1.33, -0.4, 2.0, 3.7], "r²SCAN+rVV10": [1.43, 1.52, -2.3, 0.4, 2.3], "optB88-vdW": [1.15, 1.39, -1.0, 1.5, 3.2], "RPBE": [1.08, 1.35, -0.6, 1.8, 3.5], "bonds_at_the_saddle": "H–H 0.88 Å", "log10_prefactor": 13.7}, {"step": "H2* → H2(g)", "times": "5", "rev-vdW-DF2": [0.07, 0.07, 10.9, 10.9, 10.8], "r²SCAN+rVV10": [0.06, 0.06, 11.0, 11.0, 10.9], "optB88-vdW": [0.08, 0.08, 10.7, 10.7, 10.7], "RPBE": [-0.02, 0.0, 11.8, 11.6, 11.4], "log10_prefactor": 11.5}]}, {"dose": "H2", "sum": "8/5 cyclo[CH(Si)CHCHCHCH]* + 4/5 H2(g) → 8/5 CpH(g) + 8/5 Si*", "steps": [{"step": "cyclo[CH(Si)CHCHCHCH]* → (Cp)* + Si*", "times": "8/5", "rev-vdW-DF2": [-0.59, 0.37, 10.1, 10.8, 11.3], "r²SCAN+rVV10": [-0.7, 0.44, 9.3, 10.1, 10.7], "optB88-vdW": [-0.51, 0.39, 9.8, 10.6, 11.1], "RPBE": [-0.54, 0.25, 11.4, 11.8, 12.2], "bonds_at_the_saddle": "Si–C 2.34 Å", "log10_prefactor": 14.0}, {"step": "H2(g) → H2*", "times": "4/5", "rev-vdW-DF2": [-0.07, 0.0, 5.8, 5.7, 5.7], "r²SCAN+rVV10": [-0.06, 0.0, 5.8, 5.7, 5.7], "optB88-vdW": [-0.08, 0.0, 5.8, 5.7, 5.7], "RPBE": [0.02, 0.02, 5.8, 5.7, 5.7]}, {"step": "H2* → 2 H*", "times": "4/5", "rev-vdW-DF2": [-1.15, 0.18, 7.8, 8.0, 8.2], "r²SCAN+rVV10": [-1.43, 0.09, 8.8, 8.9, 8.9], "optB88-vdW": [-1.15, 0.25, 7.1, 7.5, 7.7], "RPBE": [-1.08, 0.28, 6.8, 7.2, 7.5], "bonds_at_the_saddle": "H–H 0.88 Å", "log10_prefactor": 9.6}, {"step": "(Cp)* + H* → CpH*", "times": "8/5", "rev-vdW-DF2": [0.35, 1.22, 0.4, 2.6, 4.1], "r²SCAN+rVV10": [0.45, 1.38, -1.3, 1.2, 3.0], "optB88-vdW": [0.37, 1.24, 0.2, 2.4, 4.0], "RPBE": [0.32, 1.19, 0.7, 2.9, 4.4], "bonds_at_the_saddle": "C–H 1.46 Å", "log10_prefactor": 13.3}, {"step": "CpH* → CpH(g)", "times": "8/5", "rev-vdW-DF2": [1.98, 1.98, -1.5, 2.1, 4.6], "r²SCAN+rVV10": [2.3, 2.3, -4.9, -0.7, 2.2], "optB88-vdW": [1.89, 1.89, -0.5, 2.9, 5.2], "RPBE": [0.78, 0.78, 11.3, 12.7, 13.1], "log10_prefactor": 19.5}]}]}, "competing_reactions": {"fastest_steps_of_each_reactant_and_ligand": {"Ni(CH2CHCH2)(Cp)*": [{"step": "Ni(CH2CHCH2)(Cp)* → Ni(CH2CHCH2)* + (Cp)*", "values": "as above"}, {"step": "Ni(CH2CHCH2)(Cp)* → Ni(Cp)* + CH2CHCH2*", "rev-vdW-DF2": [-2.65, 0.48, 8.7, 9.6, 10.2], "r²SCAN+rVV10": [-2.92, 0.49, 8.6, 9.5, 10.2], "optB88-vdW": [-2.53, 0.48, 8.7, 9.6, 10.2], "RPBE": [-2.44, 0.43, 9.2, 10.0, 10.6], "bonds_at_the_saddle": "Ni–C 2.86 Å", "log10_prefactor": 13.9}, {"step": "Ni(CH2CHCH2)(Cp)* → Ni(cyclo[CCHCHCHCH])(CH2CHCH2)* + H*", "note": "Its top is the highest of several saddles.", "rev-vdW-DF2": [-1.34, 3.3, 5.0, 6.2], "r²SCAN+rVV10": [-1.47, 1.18, 2.2, 4.1, 5.4], "optB88-vdW": [-1.35, 1.17, 2.2, 4.1, 5.4], "RPBE": [-1.29, 1.25, 1.3, 3.4, 4.8], "bonds_at_the_saddle": "C–H 1.36 Å", "log10_prefactor": 14.4}, {"step": "Ni(CH2CHCH2)(Cp)* → Ni(CH2CHCH2)Cp(g)", "rev-vdW-DF2": [1.93, 1.93, -1.3, 2.1, 4.5], "r²SCAN+rVV10": [2.15, 2.15, -3.7, 0.1, 2.8], "optB88-vdW": [2.04, 2.04, -2.5, 1.1, 3.6], "RPBE": [0.57, 0.57, 13.0, 13.1, 13.1], "log10_prefactor": 19.0}], "SiH4*": [{"step": "SiH4* → SiH4(g)", "rev-vdW-DF2": [0.27, 0.27, 11.3, 11.6, 11.8], "r²SCAN+rVV10": [0.28, 0.28, 11.2, 11.5, 11.7], "optB88-vdW": [0.31, 0.31, 10.9, 11.3, 11.5], "RPBE": [-0.13, 0.0, 13.0, 13.1, 13.1], "log10_prefactor": 14.0}, {"step": "SiH4* → SiH3* + H*", "values": "as above"}], "H2*": [{"step": "H2* → H2(g)", "values": "as above"}, {"step": "H2* → 2 H*", "values": "as above"}], "CH2CHCH2*": [{"step": "CH2CHCH2* → CH2CHCH* + H*", "values": "as above"}], "(Cp)*": [{"step": "(Cp)* → cyclo[CCHCHCHCH]* + H*", "rev-vdW-DF2": [0.35, 1.64, -2.6, 0.2, 2.2], "r²SCAN+rVV10": [0.31, 1.68, -3.1, -0.1, 1.9], "optB88-vdW": [0.28, 1.65, -2.8, 0.1, 2.1], "RPBE": [0.14, 1.78, -4.1, -1.0, 1.1], "bonds_at_the_saddle": "C–H 1.87 Å", "log10_prefactor": 14.6}, {"step": "(Cp)* → CHCHCHCHCH*", "rev-vdW-DF2": [0.45, 1.62, -3.4, -0.5, 1.6], "r²SCAN+rVV10": [0.36, 1.63, -3.6, -0.6, 1.5], "optB88-vdW": [0.39, 1.65, -3.7, -0.7, 1.4], "RPBE": [0.47, 1.68, -4.0, -1.0, 1.1], "bonds_at_the_saddle": "C–C 2.28 Å", "log10_prefactor": 13.8}]}, "the_precursor_alone": {"about": "One dose and purge of the precursor on the clean face at 400 °C, in rev-vdW-DF2's simulation.", "gases_given_off_less_taken_up_per_nm2": {"H2(g)": 6.4, "Ni(CH2CHCH2)Cp(g)": -5.2, "CpH(g)": 3.0, "C2H2(g)": 0.67, "CH3CHCH2(g)": 0.0056}, "left_on_each_nm2": {"Ni*": 2.6, "cyclo[CCCHCHCH]*": 2.6, "cyclo[CH(Si)CHCHCHCH]*": 2.5}, "one_of_its_routes": "Ni(CH2CHCH2)Cp(g) → Ni* + 8/5 CpH(g) + 1/5 H2(g)", "steps": [{"step": "Ni(CH2CHCH2)Cp(g) → Ni(CH2CHCH2)(Cp)*", "values": "as above"}, {"step": "Ni(CH2CHCH2)(Cp)* → Ni(CH2CHCH2)* + (Cp)*", "values": "as above"}, {"step": "Ni(CH2CHCH2)* → Ni* + CH2CHCH2*", "values": "as above"}, {"step": "CH2CHCH2* → CH2CHCH* + H*", "values": "as above"}, {"step": "CH2CHCH* → CHCHCH* + H*", "values": "as above"}, {"step": "CHCHCH* → C2H2* + CH*", "times": "2/5", "values": "as above"}, {"step": "2 CH* → C2H2*", "times": "1/5", "values": "as above"}, {"step": "CHCHCH* + C2H2* → CHCHCHCHCH*", "times": "3/5", "values": "as above"}, {"step": "CHCHCHCHCH* → (Cp)*", "times": "3/5", "values": "as above"}, {"step": "(Cp)* + H* → CpH*", "times": "8/5", "values": "as above"}, {"step": "CpH* → CpH(g)", "times": "8/5", "values": "as above"}, {"step": "2 H* → H2*", "times": "1/5", "values": "as above"}, {"step": "H2* → H2(g)", "times": "1/5", "values": "as above"}]}, "by_thermodynamics": {"about": "Each reactant's most favourable overall reaction by itself or with the film, whatever its rate, among the calculated solids and this network's gases, by rev-vdW-DF2's free energy at 300 °C.", "Ni(CH2CHCH2)Cp": {"reaction": "17 NiSi(s) + Ni(CH2CHCH2)Cp(g) → 9 Ni2Si(s) + 8 SiC(s) + 5 H2(g)", "electronic energy, and free energy at 200, 300 and 400 °C with each gas at 1 bar, in eV": {"rev-vdW-DF2": [-3.74, -6.49, -6.87, -7.23], "r²SCAN+rVV10": [-4.73, -7.48, -7.86, -8.22], "optB88-vdW": [-4.34, -7.09, -7.47, -7.83], "RPBE": [-1.29, -4.03, -4.41, -4.77]}, "agreement": "The functionals agree on the sign at 300 °C, where they differ by up to 3.45 eV, or 52% of its mean size."}, "SiH4": {"reaction": "NiSi(s) + SiH4(g) → NiSi2(s) + 2 H2(g)", "electronic energy, and free energy at 200, 300 and 400 °C with each gas at 1 bar, in eV": {"rev-vdW-DF2": [-0.23, -0.75, -0.85, -0.95], "r²SCAN+rVV10": [-0.29, -0.81, -0.91, -1.01], "optB88-vdW": [-0.08, -0.61, -0.7, -0.8], "RPBE": [-0.02, -0.54, -0.64, -0.74]}, "agreement": "The functionals agree on the sign at 300 °C, where they differ by up to 0.27 eV, or 35% of its mean size."}, "H2": "none"}, "decomposition_in_the_gas": {"method": "Single points in Gaussian bases in our DFT code, on PBE0-D3(BJ) structures, for the single steps that a search with the learned potential OrbMol-v2 found likeliest. Saddles have transition-state theory's rates, and bonds that break without one a ceiling, from rejoining at every collision. The rates are for 10 Pa of the vapour in 100 Pa of N2, and are forward ones alone, so less is lost where the products rejoin. Surfaces, chains and routes of several steps aren't counted, and can be far faster. Against 5 measured rates of silanes' and aluminium alkyls' eliminations at high pressure, the rates were off by a mean factor of 18.1 in ωB97M-V, 19.8 in PBE0-D3(BJ) and 86.0 in r²SCAN-D4. As free-energy barriers, in ωB97M-V, 8 differences between them of over 0.2 eV (0.68 on average) were 29% off, and 100% had the right sign. So ωB97M-V missed our pass mark (tenfold, with differences under 50% off and 85% right in sign). No transition metal's rate was checked, nor the slowing at low pressure. These rates aren't in the simulation.", "Ni(CH2CHCH2)Cp": {"fastest_at_400_°C": "Ni(CH2CHCH2)Cp → NiHCp + CH2CCH2", "doubts": ["Some of these results are doubtful; see the notes after them."], "log10 of a ceiling on the calculated channels' forward rate per second at 200, 300 and 400 °C": {"ωB97M-V": [-7.3, -2.6, 0.7], "PBE0-D3(BJ)": [-8.6, -3.6, -0.2], "r²SCAN-D4": [-12.4, -6.8, -2.9], "ωB97M(2)": [-23.1, -15.6, -10.4], "CCSD(T)": [-15.0, -8.9, -4.7]}, "notes_on_the_results": {"doubts": ["The fastest channel, Ni(CH2CHCH2)Cp → NiHCp + CH2CCH2, needs a change of spin, so its real rate may be lower by many powers of ten.", "ωB97M-V's energy of Ni(CH2CHCH2)Cp → NiHCp + CH2CCH2 is 70 kJ/mol below CCSD(T)'s 337 (both electronic), so the main value is unsure.", "The energy of Ni(CH2CHCH2)Cp → NiHCp + CH2CCH2 by ωB97M(2) lies 97 kJ/mol outside the other functionals' 267 to 313 (all electronic). Either side may be wrong."]}}, "SiH4": {"fastest_at_400_°C": "SiH4 → SiH2 + H2", "doubts": ["This molecule is one of the check's. At 837 °C and high pressure, ωB97M-V's rate for single molecules is 7.4 times too slow."], "log10 of the calculated channels' forward rate per second at 200, 300 and 400 °C": {"ωB97M-V": [-13.9, -9.4, -6.3], "PBE0-D3(BJ)": [-14.8, -10.2, -6.9], "r²SCAN-D4": [-15.2, -10.5, -7.2], "ωB97M(2)": [-14.9, -10.2, -7.0], "CCSD(T)": [-14.4, -9.8, -6.7]}}, "H2": {"fastest_at_400_°C": "H2 → 2 H", "log10 of a ceiling on the calculated channels' forward rate per second at 200, 300 and 400 °C": {"ωB97M-V": [-39.8, -31.6, -25.8], "PBE0-D3(BJ)": [-38.0, -30.1, -24.5], "r²SCAN-D4": [-39.4, -31.3, -25.6], "ωB97M(2)": [-39.8, -31.6, -25.8], "CCSD(T)": [-40.2, -31.9, -26.1]}}}}, "simulated_growth": {"about": "Simulated every 25 °C. Growth is the metal's atoms a nm² in the last cycle, and counts from 0.15. It's unlimited, as in chemical vapour deposition, if it's over 30 or if a dose of the precursor by itself still deposits over a quarter as much after 200 to 1,900 s of it, on the shared steps, which lack any traps or routes that this cycle's add. That deposit may then still be changing, by tenfold or more. What one reactant deposits otherwise is named at about that share, and etching is a net loss of the metal. Such rates assume an endless supply of gas. Self-limited growth needn't be saturated, since the cycle may clear the residues that stop a reactant by itself. A window is where growth is self-limited, the metal's share of the deposit is within 9 at.% of the film's, the precursor doesn't go on depositing with its residues, and no foreign solid is named. One is named only if it's favoured at the end of every dose (in unlimited growth, of the precursor's), among the elements and the incomplete set of compounds, nearly all binary, that were calculated. The face also has to hold over one atom a nm² of each of its foreign elements, even if only in whole ligands, so a solid may be favoured within a window too. Of several, the one that gains most for each of its atoms is named, though another may be more stable. Where the cycles swing, and no solid passes that test in all of them, one that passes it in over half of them is named. All four functionals put every checked deposition from a halide, a carbonyl or RuO4 too far uphill, by about half of its enthalpy's mean size, so a lack of growth, or etching, may be false even where they agree.", "doubt": "The precursor's carbon has no sink in the model's main runs, so any that stays shuts the face, and limits the growth by assumption. A lack of deposition by the precursor alone, or a window's upper end, is therefore no sign that it's stable. In the other limit, if its carbon can also become graphite with no barrier, which may be too easy, the precursor alone still stops up to 650 °C in rev-vdW-DF2. Other residues, or fragments that don't reach bare C, can still shut the face, so that is no sign of stability either. ", "rev-vdW-DF2": {"outcomes": {"50 to 75 °C": "no growth of NiSi", "100 to 225 °C": "no growth of NiSi, with solid C favoured", "250 °C": "self-limited growth, off the film's composition, with solid C favoured", "275 to 425 °C": "no growth of NiSi, with solid SiC favoured", "450 to 550 °C": "self-limited growth, off the film's composition, with solid SiC favoured", "575 to 650 °C": "self-limited growth, off the film's composition"}, "°C": [100, 150, 200, 250, 300, 350, 400], "Ni in a cycle": [0, 0, 0.026, 0.56, 0.016, 0.039, 0.082], "Si in a cycle": [0, 0, 0.051, 1.1, 0.033, 0.079, 0.17], "Ni from the precursor alone, with no sink for its carbon": [0.0077, 0, 0, 0.022, 0.0076, 0, 0], "Ni from the precursor alone, if its residues can form solids, and its carbon graphite, with no barrier": [0.0077, 0, 0, 0.023, 0.0079, 0.0091, 0], "still_changing_in_the_last_cycle": "100 and 275 °C", "earlier_cycles_that_did_grow_where_the_last_doesn't,_if_ten_or_more": {"225 °C": 14, "275 °C": 31}, "C left in broken ligands by its first dose": [13, 19, 21, 22, 19, 19, 26], "at_225_°C_where_the_cycles_give_no_growth": {"left_on_each_nm2": {"SiCH2CHCH2*": 3.3, "CHCHCH*": 2.5, "Si*": 1.0, "H*": 0.6}, "most_limiting_step": "CHCHCH* → C2H2* + CH*, in the dose and purge of SiH4. Its barrier on the bare face is 1.60 eV. Made ten times faster both ways, it raises the growth a few cycles later from 0.14 to 0.57, the most of 16 tried that pile up no residue. Over the last 20 of 200 more cycles the mean growth is 0.59 with that haste, and 0.14 without."}}, "r²SCAN+rVV10": {"outcomes": {"50 to 100 °C": "no growth of NiSi", "125 to 225 °C": "no growth of NiSi, with solid C favoured", "250 to 275 °C": "self-limited growth, off the film's composition, with solid C favoured", "300 to 400 °C": "no growth of NiSi, with solid SiC favoured", "425 to 550 °C": "self-limited growth, off the film's composition, with solid SiC favoured", "575 to 650 °C": "self-limited growth, off the film's composition"}, "°C": [100, 150, 200, 250, 300, 350, 400], "Ni in a cycle": [0, 0, 0.018, 0.44, 0.044, 0.073, 0.12], "Si in a cycle": [0, 0, 0.031, 0.89, 0.088, 0.15, 0.25], "Ni from the precursor alone, with no sink for its carbon": [0, 0, 0, 0.029, 0, 0, 0], "Ni from the precursor alone, if its residues can form solids, and its carbon graphite, with no barrier": [0, 0, 0, 0.029, 0, 0, 0], "still_changing_in_the_last_cycle": "75 to 100 and 275 °C", "earlier_cycles_that_did_grow_where_the_last_doesn't,_if_ten_or_more": {"225 °C": 13}, "C left in broken ligands by its first dose": [13, 13, 20, 21, 19, 22, 27], "at_225_°C_where_the_cycles_give_no_growth": {"left_on_each_nm2": {"SiCH2CHCH2*": 3.4, "CH2*": 3.1, "H*": 2.6, "CHCHCH*": 1.7}, "most_limiting_step": "CHCHCH* → C2H2* + CH*, in the dose and purge of SiH4. Its barrier on the bare face is 1.60 eV. Made ten times faster both ways, it raises the growth a few cycles later from 0.1 to 0.28, the most of 17 tried that pile up no residue. Over the last 20 of 200 more cycles the mean growth is 0.19 with that haste, and 0.11 without."}}, "optB88-vdW": {"outcomes": {"50 to 75 °C": "no growth of NiSi", "100 to 225 °C": "no growth of NiSi, with solid C favoured", "250 to 275 °C": "self-limited growth, off the film's composition, with solid C favoured", "300 to 500 °C": "no growth of NiSi, with solid SiC favoured", "525 to 575 °C": "self-limited growth, off the film's composition, with solid SiC favoured", "600 to 650 °C": "self-limited growth, off the film's composition"}, "°C": [100, 150, 200, 250, 300, 350, 400], "Ni in a cycle": [0, 0, 0.024, 0.32, 0.024, 0.027, 0.036], "Si in a cycle": [0, 0, 0.024, 0.58, 0.047, 0.054, 0.071], "Ni from the precursor alone, with no sink for its carbon": [0, 0, 0, 0.0076, 0.01, 0, 0], "Ni from the precursor alone, if its residues can form solids, and its carbon graphite, with no barrier": [0, 0, 0, 0.0074, 0, 0, 0], "still_changing_in_the_last_cycle": "100 °C", "earlier_cycles_that_did_grow_where_the_last_doesn't,_if_ten_or_more": {"150 °C": 12, "175 °C": 10, "225 °C": 10, "300 °C": 21}, "where_the_layer_swings_from_cycle_to_cycle_so_that_the_last_ones'_mean_is_given": "500 to 575 °C", "C left in broken ligands by its first dose": [13, 16, 21, 21, 20, 18, 25], "at_225_°C_where_the_cycles_give_no_growth": {"left_on_each_nm2": {"SiCH2CHCH2*": 3.4, "CHCHCH*": 2.5, "H*": 1.6, "Si*": 0.7}, "most_limiting_step": "CHCHCH* → C2H2* + CH*, in the dose and purge of SiH4. Its barrier on the bare face is 1.67 eV. Made ten times faster both ways, it raises the growth a few cycles later from 0.094 to 0.25, the most of 18 tried that pile up no residue. Over the last 20 of 200 more cycles the mean growth is 0.31 with that haste, and 0.094 without."}}, "RPBE": {"outcomes": {"50 to 125 °C": "no growth of NiSi", "150 to 300 °C": "no growth of NiSi, with solid C favoured", "325 °C": "self-limited growth, with solid C favoured", "350 °C": "no growth of NiSi, with solid C favoured", "375 to 550 °C": "no growth of NiSi, with solid SiC favoured", "575 to 650 °C": "self-limited growth, off the film's composition, with solid SiC favoured"}, "°C": [100, 150, 200, 250, 300, 350, 400], "Ni in a cycle": [0, 0, 0.022, 0.014, 0.13, 0.031, 0], "Si in a cycle": [0, 0, 0.026, 0.017, 0.13, 0.14, 0], "Ni from the precursor alone, with no sink for its carbon": [0, 0.023, 0, 0, 0.018, 0, 0], "Ni from the precursor alone, if its residues can form solids, and its carbon graphite, with no barrier": [0, 0.023, 0, 0, 0.023, 0.0068, 0], "still_changing_in_the_last_cycle": "125, 175 to 250 and 325 to 400 °C", "earlier_cycles_that_did_grow_where_the_last_doesn't,_if_ten_or_more": {"275 °C": 16, "300 °C": 31, "350 °C": 45, "375 °C": 24, "400 °C": 16}, "C left in broken ligands by its first dose": [0.0097, 0.8, 2.6, 3.2, 4.0, 3.7, 1.9], "at_300_°C_where_the_cycles_give_no_growth": {"left_on_each_nm2": {"Si*": 2.6, "CHCHCH*": 1.5, "cyclo[CCCHCHCH]*": 0.35, "Ni*": 0.23}, "most_limiting_step": "CHCHCH* → C2H2* + CH*, in the dose and purge of SiH4. Its barrier on the bare face is 1.78 eV. Made ten times faster both ways, it raises the growth a few cycles later from 0.13 to 0.29, the most of 17 tried that pile up no residue. Over the last 20 of 200 more cycles the mean growth is 0.23 with that haste, and 0.095 without."}}, "rev-vdW-DF2, if every adsorbate crowds every other": {"50 to 75 °C": "no growth of NiSi", "100 to 250 °C": "no growth of NiSi, with solid C favoured", "275 to 325 °C": "self-limited growth, with solid C favoured", "350 to 550 °C": "no growth of NiSi, with solid C favoured", "575 to 625 °C": "self-limited growth, off the film's composition, with solid C favoured", "650 °C": "self-limited growth, off the film's composition; a dose converts or removes nearly all of the main solid within reach, so the amounts may depend on that assumed depth"}}, "one_simulated_cycle": {"about": "Cycle 100 of rev-vdW-DF2's simulation at 250 °C, on each nm². Only the largest amounts are given.", "doses": [{"dose": "Ni(CH2CHCH2)Cp", "gases_given_off_less_taken_up": {"Ni(CH2CHCH2)Cp(g)": -0.56, "H2(g)": 0.17}, "left_after_its_purge": {"SiCH2CHCH2*": 2.7, "CHCHCH*": 2.5, "cyclo[CH(Si)CHCHCHCH]*": 0.66, "Si*": 0.28, "H*": 0.19, "CH2*": 0.12}, "change_in_solids": {"NiSi(s)": 0.53, "NiSi2(s)": 0.031}}, {"dose": "SiH4", "gases_given_off_less_taken_up": {"H2(g)": 2.5, "SiH4(g)": -1.1, "CpH(g)": 0.04}, "left_after_its_purge": {"CHCHCH*": 2.5, "SiCH2CHCH2*": 2.3, "cyclo[CH(Si)CHCHCHCH]*": 0.84, "Si*": 0.78, "H*": 0.21, "CH2*": 0.14}, "change_in_solids": {"NiSi2(s)": 0.78, "NiSi(s)": -0.77}}, {"dose": "H2", "gases_given_off_less_taken_up": {"CpH(g)": 0.84, "H2(g)": -0.41, "CH3CHCH2(g)": 0.023}, "left_after_its_purge": {"CHCHCH*": 2.5, "SiCH2CHCH2*": 2.2, "Si*": 1.9, "H*": 0.22, "CH2*": 0.17, "cyclo[CCCHCHCH]*": 0.061}, "change_in_solids": {"NiSi2(s)": -0.28, "NiSi(s)": 0.28}}]}, "simulated_window_up_to_400_°C": {"rev-vdW-DF2": "none", "r²SCAN+rVV10": "none", "optB88-vdW": "none", "RPBE": "none", "agreement": "No functional has one.", "rev-vdW-DF2, if every adsorbate crowds every other": "none", "self-limited growth, without the window's other conditions": {"rev-vdW-DF2": "250 °C", "r²SCAN+rVV10": "250 to 275 °C", "optB88-vdW": "250 to 275 °C", "RPBE": "325 °C"}}}